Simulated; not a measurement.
{"formula": "Ni5Cu", "space_group": "Cmmm", "property": "magnetic ground state among collinear orders", "method": {"name": "r²SCAN", "program": "dft", "known_error": "On metals of V to Ni other than oxides and halides in our tests, it told rightly whether a magnet has a net moment or is an antiferromagnet in 82 of 96, made strong magnets' net moments 14% too large on average, and gave moments to 13 of 22 that have no magnetic order. Its competing phases and elements may have used any of our builds. Put on one zero, their energies agreed within 0.13 meV per atom in nine of ten, but about one magnetic run in fifty ended in another state."}, "notes": ["The moments are spins alone, and a site's is that within a sphere whose radius is about 0.4 of its atom's shortest bond.", "A label such as Ni1 counts that element's sites, in the structure's order.", "Moments that are too large can reverse the polarisation's sign, as they do in iron.", "In our tests r²SCAN made most magnetic metals' net moments too large, a few by over half. A weak moment can be several times too large, and even a large one may not be real."], "caution": "Some of these results are doubtful; see the notes after them.", "structure": {"cell": {"a": 3.497, "b": 10.447, "c": 3.497}, "sites": [["Ni", "2a", 0, 0, 0], ["Ni", "4i", 0, 0.3323, 0], ["Ni", "4j", 0, 0.1687, 0.5], ["Cu", "2c", 0.5, 0, 0.5]], "relaxed_in": "r²SCAN", "starting_structure": "a calculated one from the Alexandria database"}, "values": {"magnetic_order": "ferromagnetic", "kind_of_order_is_decided_in_this_method": true, "net_moment_μB_per_formula_unit": 3.31, "magnetisation_T": 0.6, "site_moments_μB": {"Ni1": 0.66, "Ni2": 0.72, "Ni3": 0.75}, "spin_polarisation_at_fermi_level_percent": -74, "list_of_orders": [{"order": "parallel spins", "energy_meV_per_magnetic_atom": 0}, {"order": "spins opposed in all of the Ni3–Ni3 pairs at 2.44 Å, all of the Ni2–Ni3 pairs at 2.44 Å, all of the Ni2–Ni2 pairs at 2.45 Å and none of the Ni1–Ni1 pairs at 3.50 Å (0.4 to 0.7 μB on Ni)", "energy_meV_per_magnetic_atom": 46}, {"order": "spins opposed in half of the Ni3–Ni3 pairs at 2.44 Å, none of the Ni2–Ni3 pairs at 2.44 Å, half of the Ni2–Ni2 pairs at 2.45 Å and half of the Ni1–Ni1 pairs at 3.50 Å (0.5 μB on Ni)", "energy_meV_per_magnetic_atom": 62}]}, "ground_state": {"method": "r²SCAN", "program": "dft", "energy_above_hull_meV_per_atom": 40}, "notes_on_the_results": {"notes": ["By their coarse meshes of k-points, the list's energies can be several meV off.", "The polarisation is averaged over about 0.1 eV, and is negative since it favours the minority spin.", "Another structure of this formula, one from Alexandria in space group P4/mmm, lies 16 meV per atom below the crystal.", "This is the lowest state found from 26 collinear starts. The list's distances and energies, per Ni, are from rougher runs with fewer k-points, on the structure relaxed from parallel spins. With the two compared states relaxed and with the full k-points, the best other state lies 44 meV per Ni higher. The list leaves out further states, from +64 up."]}}